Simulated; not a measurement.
{"formula": "RbK2PtO4", "space_group": "I-4m2", "property": "magnetocrystalline anisotropy and orbital moments", "method": {"name": "r²SCAN with spin–orbit coupling, in the projected form, by second variation, and then self-consistently, without the spins' canting", "program": "dft", "known_error": "Our tests hardly cover such a crystal, and so don't give its error. r²SCAN has no unique form for spins that can tilt. On 60 random magnets with small cells, in the DFT code but with older PAW data and coarser k-meshes, the spin–orbit part in its multicollinear form, which we trust less, differed from the projected form's by a median of 21%, and had the other sign for 6."}, "notes": ["These values belong to the calculated collinear order, which may well not be the real one, and another order would have others.", "In the calculated order, spins are opposed in all of the Pt–Pt pairs at 5.78 Å and in none at 6.39 Å. The real crystal's pattern can be another.", "With 4d and 5d ions we have set three insulators against measurements, whose sizes are uncertain by a factor of two or three. For SrRu₂O₆ and NaOsO₃ r²SCAN gave the measured easy axis, but a smaller size, by up to about five times, or fifteen with canting left out. For (NH₄)₂ReF₆, with rubidium standing in for its ammonium, it gave about twice the size that a powder's susceptibility suggests, and the other sign.", "The anisotropy is for 0 K, and includes the dipolar energy. We haven't tested the orbital moments against measurements.", "The remaining notes are on the crystal's structure and ground state.", "With spin–orbit coupling a gap in r²SCAN is usually too narrow, so it needn't be nearer the real one than the gap without.", "The magnetic orders were compared without spin–orbit coupling, which is strong on Pt, and can change which is lowest.", "r²SCAN can choose the wrong magnetic order, or give one to a crystal that really has none."], "caution": "Some of these results are doubtful; see the notes after them.", "structure": {"cell": {"a": 6.392, "c": 7.218}, "sites": [["Rb", "2a", 0, 0, 0], ["K", "2b", 0, 0, 0.5], ["K", "2c", 0, 0.5, 0.25], ["Pt", "2d", 0, 0.5, 0.75], ["O", "8h", 0.2916, 0.7916, 0.25]], "relaxed_in": "r²SCAN", "starting_structure": "a calculated one from the Alexandria database"}, "values": {"anisotropy_constant_MJ_per_m3": 20.1, "anisotropy_energy_meV_per_magnetic_atom": 19, "easy_axis": "c", "direction_is_clear_of_the_known_error": null, "orbital_moments_μB": {"spins along c": {"Pt": -0.006, "O": 0.029}, "spins along a": {"Pt": 0.157, "O": 0.001}}}, "ground_state": {"method": "r²SCAN", "program": "dft", "energy_above_hull_meV_per_atom": 3, "magnetic_order": "antiferromagnetic"}, "notes_on_the_results": {"notes": ["These values may be far off, even in sign, since it is an insulator whose Pt has 4 of one spin's d orbitals, and 1 of the other's, over 80% full.", "Spin–orbit coupling is added to the collinear state by second variation, and then self-consistently. In r²SCAN the spin moments within atomic spheres are Pt ±0.85, O ±0.39 μB. The magnetic atoms are taken to be those of Pt. Without spin–orbit coupling, and on a rough k-mesh, the gap is about 0.9 eV. With the coupling, the narrowest in the self-consistent runs is 0.78 eV.", "The easy axis comes out as c. Spins at right angles to it, along a, cost 18.52 meV per magnetic atom more, so K = 20.12 MJ/m³.", "In meV per magnetic atom, the energy along a less that along c is made of +18.32 from spin–orbit coupling in second variation, +0.23 from making it self-consistent and −0.03 from the dipolar fields between the atoms (without a sample's shape). Half the change in each element's spin–orbit energy is Rb −0.07, K +0.01, Pt +19.74, O +0.67. That splits what two elements cause together equally between them, and would add up to the first part if second order were exact.", "Orbital moments are means over a site's atoms, projected on orthogonalised (Löwdin) atomic orbitals, in second variation, and positive where parallel to the atom's spin.", "The dipolar part is summed over the spin density of the run without spin–orbit coupling. It leaves out each atom's field on itself, taking an atom to be all the points that lie nearest to it.", "In its projected form, r²SCAN sees the spin density only along the direction that is being tested, so a tilt of the spins away from that direction has no exchange field. Symmetry lets the spins cant when they lie along some of these directions. The projected form leaves out the energy of that canting, which can exceed the whole anisotropy, and reverse its sign. Second variation in the multicollinear form, which includes canting but can also give an ion a false anisotropy, above all one of spin ½, would make the whole energy along a less that along c +17.24 meV per magnetic atom, in place of +18.52.", "The finest k-mesh has 432 points, with a smearing of 0.05 eV. The directions are compared by their free energies at that smearing. The PAW data and the cutoff, of 627 eV, are the defaults of the DFT code.", "The remaining notes are on the crystal's structure and ground state.", "Without a U, the gap in r²SCAN of a compound with moments on an open d shell can be several times too narrow."]}, "run_times": {"this_property": ["r²SCAN single point (16 atoms, 54 k-points, spin-polarised): 10 s on 16 vCPUs (Intel Xeon).", "NumPy and SciPy, dipolar sum over the spin density: 5 s on 16 vCPUs (Intel Xeon).", "r²SCAN single point with force-theorem magnetic anisotropy, continued from the converged state (16 atoms, 54 k-points, 432-point k-mesh for the non-self-consistent bands, spin-polarised): 75 s on 16 vCPUs (Intel Xeon).", "r²SCAN+SOC single point, 2 runs (16 atoms, 432 k-points, non-collinear): 71 s to 1.7 min each on 16 vCPUs (Intel Xeon).", "r²SCAN single point with force-theorem magnetic anisotropy (16 atoms, 54 k-points, 432-point k-mesh for the non-self-consistent bands, spin-polarised): 92 s on 16 vCPUs (Intel Xeon).", "Together these used 95 vCPU-minutes."]}}